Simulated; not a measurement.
{"formula": "CsSbS2", "space_group": "P2_1/c", "property": "relaxed structure and ground state", "method": {"name": "vdW-DF3-opt2", "program": "VASP 6.6.1", "in_general": "The crystal is relaxed with density functional theory in VASP, a plane-wave PAW code, using vdW-DF3-opt2, a nonlocal van der Waals functional, with spin. DFT starts from a learned potential's guess (PET-MAD or PET-OMat) where that lies near the starting structure, and from the starting structure too where the guess goes far. A few collinear magnetic orders are tried wherever a moment survives, and the relaxation keeps the starting symmetry unless such an order lowers it. All this is at 0 K, for perfectly ordered crystals, without zero-point energy, spin–orbit coupling or a Hubbard U. VASP gives the energies, forces and stresses, and our own optimiser moves the atoms and the cell, with the stress corrected for the finite cutoff."}, "values": {"volume_Å3_per_atom": 31.9, "density_g_per_cm3": 4.15, "formation_energy_eV_per_atom": -0.805, "band_gap_eV": 1.72, "least_direct_gap_eV": 1.95, "magnetic_order": "none"}, "structure": {"cell": {"a": 7.504, "b": 9.728, "c": 7.158, "beta": 102.38}, "sites": [["Cs", "4e", 0.1532, 0.0665, 0.2888], ["Sb", "4e", 0.4093, 0.6675, 0.3621], ["S", "4e", 0.1827, 0.7461, 0.5444], ["S", "4e", 0.3196, 0.0705, 0.7997]], "relaxed_in": "vdW-DF3-opt2", "starting_structure": "a measured one from the Crystallography Open Database", "before_relaxation": {"space_group": "P2_1/c", "cell": {"a": 7.715, "b": 9.784, "c": 7.059, "beta": 101.44}, "sites": [["Cs", "4e", 0.1556, 0.0738, 0.2877], ["Sb", "4e", 0.3987, 0.6651, 0.3505], ["S", "4e", 0.1885, 0.7451, 0.5447], ["S", "4e", 0.3118, 0.0662, 0.8022]]}}, "measured": ["Measured at an unlisted temperature: a = 7.715 Å, b = 9.784 Å, c = 7.059 Å and β = 101.44° (Doklady Akademii Nauk SSSR 251, 603, 1980; COD 1530125). The relaxed volume is 2.3% smaller. In the measured cell, the relaxed fractional coordinates put every atom within 0.11 Å of its measured place. One Sb atom's 3 nearest S in the measured crystal lie at a mean of 2.47 Å, and in the relaxed one the same atoms lie at a mean of 2.52 Å. Either the calculation or the measurement may be at fault, since published coordinates are often much less sure than the cell."], "notes_on_the_results": {"notes": ["Relaxed CsSbS₂: space group P2_1/c, 16 atoms in the primitive cell, 31.90 Å³ per atom, 4.15 g/cm³", "Neighbours: Cs has 8 S at 3.52 to 3.96 Å and 1 Sb at 3.80 Å [1 more S at 4.35 Å]. Sb has 4 S at 2.43 to 2.96 Å [SbS₄, with angles of 88 to 176°]. S1 has 2 Sb at 2.48 and 2.67 Å (99° apart) and 4 Cs (1 at 3.52, 2 at 3.54 and 1 at 3.60 Å). S2 has 2 Sb at 2.43 and 2.96 Å (92° apart) and 4 Cs at 3.60 to 3.96 Å. The shortest Sb–Sb distance is 3.90 Å.", "Formation energy: −0.805 eV per atom, from bcc Cs (space group Im-3m), rhombohedral Sb (space group R-3m) and orthorhombic S₈ (space group Fddd).", "Magnetism: no moments survive from a start with parallel spins.", "Band gap (vdW-DF3-opt2): 1.72 eV, indirect, from a point near k = (0.04, 0, 0.35) to a point near k = (0.33, 0, 0). The least direct gap is 1.95 eV, at a point near k = (0.35, 0.11, 0.02). Here k is in the reciprocal axes of the conventional cell."]}, "run_times": {"this_calculation": ["VASP, vdW-DF3-opt2 single point, 2 runs (16 atoms): 93 s (12 k-points, spin-polarised, light settings) and 2.3 min (40 k-points) on 32 vCPUs (AMD EPYC).", "The learned potential PET-OMat, finite-difference Hessian to precondition DFT's relaxation (16 atoms): 11 s on 4 vCPUs (AMD EPYC).", "VASP, vdW-DF3-opt2 relaxation (16 atoms, 12 k-points, 6 steps): 3.0 min on 32 vCPUs (AMD EPYC).", "VASP, vdW-DF3-opt2 single point with band energies (16 atoms, 20 k-points, bands at 122 k-points): 9.0 min on 32 vCPUs (AMD EPYC).", "Together these used 8.5 vCPU-hours."]}}